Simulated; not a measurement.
{"formula": "Gd3GaO", "space_group": "Pm-3m", "property": "optical response and colour of a metal", "method": {"name": "r²SCAN", "program": "dft", "known_error": "In our tests on 21 metals, its reflectance near 633 nm missed the measured one by 4 percentage points in the median, but by 19 to 28 in copper, TiN and AuAl₂, and in an earlier test by 38 in VN."}, "notes": ["The spectrum is that of independent particles, without local fields or spin–orbit coupling. The free electrons' damping isn't calculated, but taken as 0.1 eV. The transitions between bands are smeared by 0.1 eV, and their lifetimes, which would smooth peaks and dips, are left out.", "A reflectance is a flat surface's at normal incidence, and the colour is that of its mirror reflection in daylight. They and ε are means over polarisations. The film is free-standing and has that mean ε, and the sunlight is AM1.5G. The sphere is far smaller than the wavelength, and a value for a range is a mean over photon energy.", "The lowest plasmon is taken as the first energy at which ε₁ rises through zero with an ε₂ under 2, or under 5 if that zero is sharp. The strongest peak of energy loss can lie far higher. Over 8 eV ε₁ often grazes zero, so the plasmon can be many eV wide, and another zero could have counted. Its energy hasn't been tested against measurement.", "The remaining notes are on the crystal's structure and ground state.", "r²SCAN can choose the wrong magnetic order in a metal."], "caution": "Some of these results are doubtful; see the notes after them.", "structure": {"cell": {"a": 4.755}, "sites": [["Gd", "3c", 0, 0.5, 0.5], ["Ga", "1a", 0, 0, 0], ["O", "1b", 0.5, 0.5, 0.5]], "relaxed_in": "r²SCAN", "starting_structure": "a calculated one, made by putting other elements into a structure from the Materials Project or the Crystallography Open Database and relaxing it with the learned potential PET-OMat"}, "values": {"unscreened_plasma_energy_of_free_electrons_eV": 2.33, "polarisation_of_plasmon_and_onset": "in the direction in which the crystal conducts best", "lowest_plasmon_eV": 9.0, "interband_onset_eV": null, "reflectance_percent": {"450 nm": 50, "550 nm": 56, "633 nm": 61, "650 nm": 61}, "permittivity_at_633_nm": {"ε1": -5.9, "ε2": 23}, "interband_ε2": {"0.5 eV": 37, "0.75 eV": 31, "1 eV": 25, "1.25 eV": 25, "1.5 eV": 30, "2 eV": 22, "3 eV": 10, "5 eV": 6.5}, "plasmonic_quality_−ε1/ε2_at_633_nm": 0.25, "colour_CIELAB": {"L*": 80, "a*": 1, "b*": 6, "C*": 7}, "sunlight_absorbed_by_an_opaque_piece_percent": 44, "daylight_through_a_10_nm_film_percent": 26, "width_of_hyperbolic_range_eV": null, "absorption_of_a_small_sphere_in_water_um2_per_um3": {"400 to 700 nm": 19, "700 to 1350 nm": 4.5}, "mean_interband_ε2_from_800_to_2500_nm": 28}, "ground_state": {"method": "r²SCAN", "program": "dft", "energy_above_hull_meV_per_atom": 55, "magnetic_order": "antiferromagnetic"}, "notes_on_the_results": {"notes": ["The free electrons' plasma energy is 2.33 eV (2.6 at 45° from c, 2.6 at 35° from a and 1.6 at 55° from a). The plasmon is given for light polarised in the direction in which the crystal conducts best. That polarisation's ε₁ first rises through zero at 1.04 eV, but with an ε₂ of 21 that is too damped to count as a plasmon. The lowest zero that is sharp, or has little loss, is the plasmon at 9.00 eV.", "Up to 8 eV, the mean ε₂ of the transitions between bands has a local peak of 30 at 1.6 eV. For light polarised in the direction in which the crystal conducts best, the ε₂ of the transitions between bands is already over 1 at 0.3 eV, the lowest energy that is looked at, so no onset is given. A clear window, in which it stays under 1 just above the plasmon, is looked for only where the plasmon lies under 5 eV.", "The absorption of a small sphere of it in water has no strong, clear peak between 0.5 and 5 eV, but rises to 71 μm² per μm³ by 5 eV. The sphere's plasmon needs ε₁ near −3.5 and a small ε₂.", "From 0.3 eV, the lowest energy that is looked at, to 1.03 eV, ε₁ is negative for one polarisation and positive for another, and that is the widest of several such stretches. But to count as hyperbolic it has to be larger in size than ε₂ in both, and no such range is 0.05 eV wide. Within that stretch it comes nearest at 0.40 eV, where ε is −37 + 74i at 35° from a and 26 + 20i at 55° from b.", "These are the figures of the magnetic order that is given, and can change much with that order. The plasma energy and colour can be far off if the moments are false. Its magnetic order, with its orbitals, has less symmetry than the structure, and so adds to any difference between polarisations. Domains, or warmth, would average that part out. r²SCAN misplaces the f levels of Gd, so the transitions from or to them are unreliable.", "The order of its spins splits polarisations that the structure makes alike, so its contrast between polarisations and any hyperbolic range may owe something to that order, and aren't given as values.", "The remaining notes are on the crystal's structure and ground state.", "In its magnetic order, a distortion strains the crystal by up to 1.5%, which is averaged out in the structure that is given."]}, "run_times": {"this_property": ["r²SCAN single point with independent-particle optics (10 atoms, 432 k-points, 134 empty bands, spin-polarised): 48 min on 16 vCPUs (Intel Xeon)."]}}